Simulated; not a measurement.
{"formula": "Sr3InN", "space_group": "Pm-3m", "property": "altermagnetism and spin splitting", "method": {"name": "r²SCAN+rVV10", "program": "dft", "known_error": "Its classing of a given order agreed with a second analysis for all 137 antiferromagnets in our tests, so it is as sure as the calculated order and structure."}, "notes": ["The remaining notes are on the crystal's structure and ground state.", "r²SCAN+rVV10 can give a metal moments that are too large, or that the real one lacks, and can choose the wrong order."], "caution": "The crystal's structure or ground state is in some doubt; see the notes after the results.", "values": {"is_altermagnet": false, "largest_spin_moment_within_a_sphere_μB": 0.49}, "structure": {"cell": {"a": 5.256}, "sites": [["Sr", "3c", 0, 0.5, 0.5], ["In", "1a", 0, 0, 0], ["N", "1b", 0.5, 0.5, 0.5]], "relaxed_in": "r²SCAN+rVV10", "starting_structure": "a calculated one from the Alexandria database"}, "ground_state": {"method": "r²SCAN+rVV10", "program": "dft", "energy_above_hull_meV_per_atom": 52, "magnetic_order": "antiferromagnetic"}, "notes_on_the_results": {"notes": ["In the calculated order, spins are opposed in 1/3 of the In–In pairs at 5.26 Å and in 2/3 at 7.43 Å. The real crystal's pattern can be another.", "It isn't an altermagnet, since a translation takes one spin's atoms to the other's, which makes the two spins' bands the same at every k-point. None of the orders that were searched is one.", "The remaining notes are on the crystal's structure and ground state.", "In its magnetic order, a distortion strains the crystal by up to 1.2%, which is averaged out in the structure that is given."]}}